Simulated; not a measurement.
{"formula": "Cr6(P3O10)(P2O7)2", "space_group": "P2_1/m", "property": "magnetic ground state among collinear orders", "method": {"name": "r²SCAN+U (U = 1 eV on Cr)", "program": "dft", "known_error": "On oxides and halides with a U in our tests, it told rightly whether a magnet has a net moment or is an antiferromagnet in 158 of 184, missed measured ordered moments by 0.3 μB on average, and gave an order to 10 of 11 that really have none. Its competing phases and elements may have used any of our builds. Put on one zero, their energies agreed within 0.13 meV per atom in nine of ten, but about one magnetic run in fifty ended in another state."}, "notes": ["The moments are spins alone, and a site's is that within a sphere whose radius is about 0.4 of its atom's shortest bond.", "A label such as Cr1 counts that element's sites, in the structure's order.", "In our tests on oxides, the gap in r²SCAN with a U missed measured ones by 0.5 eV on average, and was about as often too wide as too narrow."], "caution": "Some of these results are doubtful; see the notes after them.", "structure": {"cell": {"a": 5.277, "b": 27.452, "c": 6.358, "beta": 106.69}, "sites": [["Cr", "4f", 0.1917, 0.1865, 0.3069], ["Cr", "4f", 0.1622, 0.5994, 0.0584], ["Cr", "4f", 0.2267, 0.0513, 0.7042], ["P", "2e", 0.6345, 0.25, 0.1283], ["P", "4f", 0.3304, 0.1723, 0.8428], ["P", "4f", 0.2744, 0.609, 0.6052], ["P", "4f", 0.3351, 0.0301, 0.2175], ["O", "2e", 0.445, 0.25, 0.2687], ["O", "2e", 0.9299, 0.25, 0.2434], ["O", "4f", 0.1435, 0.1732, 0.9861], ["O", "4f", 0.096, 0.6273, 0.7413], ["O", "4f", 0.1593, 0.0537, 1.0066], ["O", "4f", 0.1104, 0.5938, 0.3739], ["O", "4f", 0.2065, 0.194, 0.62], ["O", "4f", 0.2073, 0.0349, 0.398], ["O", "4f", 0.4117, 0.5214, 0.1762], ["O", "4f", 0.4621, 0.1231, 0.8394], ["O", "4f", 0.3877, 0.5589, 0.7254], ["O", "4f", 0.4153, 0.7051, 0.0295], ["O", "4f", 0.5039, 0.1423, 0.3964]], "relaxed_in": "r²SCAN+U (U = 1 eV on Cr)", "starting_structure": "a calculated one from the Materials Project"}, "values": {"magnetic_order": "antiferromagnetic", "kind_of_order_is_decided_in_this_method": true, "net_moment_μB_per_formula_unit": 0.0, "site_moments_μB": {"Cr1": [2.83, -2.83], "Cr2": [3.13, -3.13], "Cr3": [3.06, -3.06]}, "list_of_orders": [{"order": "the ground state's order (spins opposed in all of the Cr2–Cr3 pairs at 3.16 Å, none at 3.41 Å, none of the Cr3–Cr3 pairs at 4.10 Å and all of the Cr1–Cr3 pairs at 4.46 Å)", "energy_meV_per_magnetic_atom": -4.9}, {"order": "spins opposed in all of the Cr2–Cr3 pairs at 3.16 Å, none at 3.41 Å, all of the Cr3–Cr3 pairs at 4.10 Å and all of the Cr1–Cr3 pairs at 4.46 Å", "energy_meV_per_magnetic_atom": -4.4}, {"order": "spins opposed in all of the Cr2–Cr3 pairs at 3.16 Å, none at 3.41 Å, none of the Cr3–Cr3 pairs at 4.10 Å and none of the Cr1–Cr3 pairs at 4.46 Å", "energy_meV_per_magnetic_atom": -4.2}, {"order": "parallel spins", "energy_meV_per_magnetic_atom": 0}]}, "ground_state": {"method": "r²SCAN+U", "program": "dft", "energy_above_hull_meV_per_atom": 54}, "notes_on_the_results": {"notes": ["By their coarse meshes of k-points, the list's energies can be several meV off.", "The crystal's relaxation moved far from the starting structure.", "Spins are opposed in all of the Cr2–Cr3 pairs at 3.16 Å and in none at 3.41 Å.", "This is the lowest state found from 56 collinear starts. The list's distances and energies, per Cr, are from rougher runs with fewer k-points, on the structure relaxed from parallel spins. With the full k-points, and relaxed only where that promised a gain, this state lies 4.9 meV per Cr below parallel spins. Relaxing this order promised next to no gain, so its structure is the one to which the parallel start relaxed. The list leaves out further states, from −3.9 up.", "The electrons with a U may settle in several states, and this is the lowest that a search found in this cell."]}}